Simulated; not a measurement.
{"formula": "C16H18ClN3O2", "space_group": "P-1", "property": "band gap", "method": {"name": "HSE06, without phonons or spin–orbit coupling, but for the values that name the coupling", "program": "dft", "known_error": ""}, "notes": ["Coordinates of k are in the reciprocal axes of the conventional cell."], "structure": {"cell": {"a": 6.602, "b": 9.344, "c": 12.147, "alpha": 93.27, "beta": 96.48, "gamma": 93.54}, "sites": [["C", "2i", 0.1087, 0.104, 0.184], ["C", "2i", 0.1215, 0.9812, 0.2435], ["C", "2i", 0.141, 0.2388, 0.2395], ["C", "2i", 0.1705, 0.9941, 0.3585], ["C", "2i", 0.1885, 0.2517, 0.3549], ["C", "2i", 0.2059, 0.1283, 0.4157], ["C", "2i", 0.2224, 0.388, 0.4186], ["C", "2i", 0.2419, 0.2808, 0.6036], ["C", "2i", 0.2481, 0.4063, 0.5333], ["C", "2i", 0.2682, 0.557, 0.5555], ["C", "2i", 0.2811, 0.1413, 0.5382], ["C", "2i", 0.3028, 0.6425, 0.6597], ["C", "2i", 0.3132, 0.5822, 0.7631], ["C", "2i", 0.331, 0.7927, 0.6592], ["C", "2i", 0.3587, 0.6699, 0.8586], ["C", "2i", 0.3724, 0.8756, 0.7567], ["H", "2i", 0.0563, 0.3477, 0.9304], ["H", "2i", 0.0739, 0.0956, 0.0943], ["H", "2i", 0.0966, 0.8752, 0.201], ["H", "2i", 0.0926, 0.2705, 0.635], ["H", "2i", 0.1301, 0.3344, 0.1931], ["H", "2i", 0.1838, 0.8973, 0.4037], ["H", "2i", 0.2229, 0.4152, 0.0208], ["H", "2i", 0.2254, 0.5484, 0.2985], ["H", "2i", 0.2151, 0.0501, 0.5776], ["H", "2i", 0.2894, 0.4682, 0.7714], ["H", "2i", 0.3226, 0.8424, 0.581], ["H", "2i", 0.3569, 0.296, 0.6762], ["H", "2i", 0.3524, 0.1986, 0.9356], ["H", "2i", 0.372, 0.6299, 0.9409], ["H", "2i", 0.3972, 0.9912, 0.763], ["H", "2i", 0.4307, 0.8723, 0.9281], ["H", "2i", 0.4469, 0.1314, 0.5462], ["H", "2i", 0.4387, 0.8047, 0.1062], ["O", "2i", 0.1954, 0.3362, 0.9641], ["O", "2i", 0.4606, 0.1333, 0.9247], ["N", "2i", 0.2288, 0.5212, 0.3796], ["N", "2i", 0.2577, 0.6252, 0.46], ["N", "2i", 0.3878, 0.8126, 0.8538], ["Cl", "2i", 0.2479, 0.6114, 0.1367]], "relaxed_in": "r²SCAN+rVV10", "starting_structure": "a measured one from the Crystallography Open Database"}, "values": {"band_gap_eV": 2.93, "gap_type": "indirect, but nearly direct", "valence_top_at": "Γ", "conduction_bottom_at": "zone-boundary point k = (0, 0.5, 0)", "least_direct_gap_eV": 2.94, "least_direct_gap_at": "zone-boundary point k = (0, 0.5, 0)", "band_gap_with_spin_orbit_eV": 2.93}, "ground_state": {"method": "r²SCAN+rVV10", "program": "dft", "energy_above_hull_meV_per_atom": 164, "band_gap_eV": 2.27, "magnetic_order": "none"}, "notes_on_the_results": {"notes": ["Spin–orbit coupling doesn't change the gap in r²SCAN on this structure, and so is taken not to change HSE06's."]}, "run_times": {"this_property": ["HSE06 single point with band energies (80 atoms, 12 k-points, bands at 4 k-points): 49 s on 32 vCPUs (Intel Xeon).", "r²SCAN single point, 2 runs (80 atoms): 7 s (12 k-points) and 37 s (60 k-points) on 16 vCPUs.", "r²SCAN single point with band energies, 2 runs (80 atoms, 12 k-points): 14 s (bands at 15 k-points) and 26 s (bands at 85 k-points) on 16 vCPUs (AMD EPYC).", "r²SCAN+SOC single point with band energies (80 atoms, 12 k-points, with a search for the band edges over many further k-points): 31 s on 16 vCPUs (AMD EPYC).", "Together these used 57 vCPU-minutes.", "Of these, the runs added for a study of the band edges with spin–orbit coupling (methods run: r²SCAN, r²SCAN+SOC) used 31 vCPU-minutes.", "A calculation may also rest on runs that weren't added for it."]}}